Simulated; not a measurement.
{"formula": "LaPd4Cu2", "space_group": "I4/mmm", "property": "plasma frequency and Fermi velocity", "method": {"name": "r²SCAN", "program": "The DFT code and BoltzTraP2 26.3.1", "known_error": "In our tests on 28 metals, its plasma frequencies missed the measured ones by 13% in the median and were mostly too high, most of all in the magnets Fe and FeSn, at 1.7 and 2.6 times the measured."}, "notes": ["BoltzTraP2 interpolated the bands from 749 irreducible k-points. The sums over the Fermi surface are at 300 K, without spin–orbit coupling. The plasma frequency is Drude's, unscreened. All electrons are taken to have one mean free path λ, which isn't calculated. Correlations that make electrons heavier are left out."], "structure": {"cell": {"a": 6.652, "c": 5.235}, "sites": [["La", "2a", 0, 0, 0], ["Pd", "8h", 0.2972, 0.2972, 0], ["Cu", "4d", 0, 0.5, 0.25]], "relaxed_in": "r²SCAN", "starting_structure": "a calculated one from the Alexandria database"}, "values": {"plasma_frequency_eV": 3.92, "rms_fermi_velocity_1e5_m_per_s": 5.18, "resistivity_times_mean_free_path_1e-16_ohm_m2": 17.2, "lowest_plasma_frequency_eV": 3.74, "highest_plasma_frequency_eV": 4.27, "resistivity_times_mean_free_path_along_best_axis_1e-16_ohm_m2": 14.3, "resistivity_times_mean_free_path_along_worst_axis_1e-16_ohm_m2": 19.2}, "ground_state": {"method": "r²SCAN", "program": "dft", "energy_above_hull_meV_per_atom": 75, "magnetic_order": "none"}, "notes_on_the_results": {"notes": ["The plasma frequency is 3.74 eV in the ab plane and 4.27 along c, with a root mean square of 3.92. On their own k-mesh, these sums have 0.36 states per eV and atom at the Fermi level.", "The resistivity times λ is 19.2 × 10⁻¹⁶ Ω m² in the ab plane and 14.3 along c, with a harmonic mean of 17.2.", "The remaining notes are on the crystal's structure and ground state.", "The crystal's relaxation began in space group Immm with 7 atoms in the primitive cell, and ended within 0.03 Å of the higher symmetry of space group I4/mmm."]}, "run_times": {"this_property": ["r²SCAN single point with band energies (7 atoms, 360 k-points, bands at 115 k-points): 23 s on 4 vCPUs (Intel Xeon).", "r²SCAN single point with band energies, 4 runs (7 atoms, 360 k-points): from 11 s to 20 s (both of those: bands at 320 k-points) on 16 vCPUs, summing to 57 s.", "BoltzTraP2, band interpolation and Boltzmann transport, 3 runs (7 atoms): from 5 s (3 bands, 749 irreducible k-points) to 6 s (4 bands, 317 irreducible k-points) on 4 vCPUs (AMD EPYC), summing to 17 s.", "Together these used 18 vCPU-minutes."]}}